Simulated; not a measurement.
{"material": "amorphous SiO₂/largely crystalline HfO₂ with an oxide layer of 75% Mg and 25% Li", "family": "dipole layers between amorphous silica and largely crystalline hafnia", "design": {"dopant": "Mg", "codopant": "Li", "share": 25}, "added_cations_1e14_per_cm2": {"Li": 1.81, "Mg": 5.44}, "method": "Learned potentials made this structure. NEP89 quenched the two films, and PET-MAD relaxed them, and then, with every mass set to 25 u, melted the middle of the stack at 5000 K, held it at 3200 K for 4.5 ps, cooled it to 1400 K in 9 ps and then to 100 K, and relaxed it. r²SCAN at 500 eV (PAW, Γ point, dipole correction) then relaxed it for up to 12 steps, towards 0.12 eV/Å. Atoms tagged 0 stayed where the potentials put them, and those tagged 2 moved as one body. The undoped stacks' and crystalline oxides' values were calculated beforehand in the DFT code, with the same PAW files. A threshold shift is the vacuum step of a blank, which is the same stack with a layer of HfO₂, less this stack's.", "check_against_measurements": "This method missed its check: for six elements, differences between mean shifts were 0.32 V off, where 0.25 was allowed and predicting no change gives 0.44. That supports a large change's direction, and not its size. The other quantities are unchecked. No measured shift was compared for Li.", "limits": "There is no silicon channel, gate metal or fixed charge, and the layer was put at the interface by hand. The potentials have no explicit long-range electrostatics. PET-MAD's energies favour large dipoles more than r²SCAN's do, so it probably exaggerates differences between layers. The slab's free faces can set its gap. The melt's height is fixed by an assumed volume for each oxide, which the added thickness mostly repeats.", "note": "This is one small glass. Its step scatters from glass to glass by 0.6 to 1.2 V, depending on the layer, so only the mean of many is a prediction. A state's shares are as the DFT code divides it among the atoms, and another division would give other shares.", "zero_of_the_shifts": "The blank only adds HfO₂ to HfO₂, which should shift nothing, yet its vacuum step lies 0.26 ± 0.05 V from that of the stack with no layer, for an unknown cause. So the zero of these shifts is unsure by about that much, and those from the blank were mostly more negative than the measured ones.", "threshold_shift_of_all_cells_V": {"mean": -0.521, "standard_error": 0.086, "cells": 126, "mean_from_the_stack_with_no_layer": -0.262}, "r2SCAN": {"vacuum_step_hafnia_less_silica_eV": -0.137, "slab_gap_eV": 4.256, "highest_filled_state_shares": {"O": 0.95, "Si": 0.02, "Hf": 0.02, "Li": 0.0, "Mg": 0.01}, "lowest_empty_state_shares": {"O": 0.64, "Si": 0.21, "Hf": 0.1, "Li": 0.02, "Mg": 0.03}, "threshold_shift_V": -1.508, "largest_force_left_eV_per_angstrom": 0.069, "dopants": {"Li": {"effective_coordination_number": 3.32, "oxygen_bond_angstrom": 2.021, "share_of_its_oxygens_on_Si": 0.5, "share_of_its_oxygens_on_Hf": 0.5}, "Mg": {"effective_coordination_number": 4.2, "oxygen_bond_angstrom": 2.03, "share_of_its_oxygens_on_Si": 0.39, "share_of_its_oxygens_on_Hf": 0.83}}, "Si_O_Si_bridges": 41, "oxygens_on_one_Si": 14, "O_O_bonds": 0}, "structure_from_the_learned_potentials": {"cell_angstrom": [10.5, 10.5, 28.0], "elements": "O O O O O O Si Si Si O O O Si O Si Si Si Si O O O O O Si O O O Si O O Si O O O Si O O O Si O O Si O O O O O Si Si O Si O O O O O Si O O Si O Si O Si Si Si O O Si O O O O Hf Hf O Hf Hf O O Hf O O O Hf O O O O O O O Hf O Hf O O O O O Hf Hf O O O Hf Hf Hf O Hf O Hf O O O Hf O Hf O O O O O Hf O O O O O Hf O O Hf O Hf O O O Hf O O Hf Hf O O Li O Li Mg O Mg Mg Mg O O O Mg Mg O", "tags": "110011000000110100011000011101011011011011000001000010111000010101010111122221121222212121222121212221222112111121121212212111122212111111112212111111111111111", "positions_angstrom": [[0.604, 5.328, 12.43], [3.306, 4.876, 10.511], [2.245, 6.961, 6.104], [9.739, 0.756, 5.318], [10.413, 1.455, 10.566], [7.224, 10.016, 10.133], [4.377, 3.445, 6.886], [8.325, 4.834, 6.666], [2.793, 5.748, 7.033], [3.972, 4.904, 6.254], [1.731, 2.239, 8.956], [9.006, 8.667, 5.646], [5.039, 10.175, 12.302], [4.78, 8.65, 12.693], [6.05, 4.673, 8.894], [7.764, 0.29, 11.502], [5.438, 9.182, 6.722], [8.047, 7.608, 6.443], [8.058, 1.578, 7.089], [1.948, 2.727, 11.657], [3.582, 7.454, 10.84], [2.16, 9.079, 7.855], [0.265, 2.458, 6.894], [9.608, 6.411, 8.677], [4.755, 3.789, 8.446], [6.921, 3.982, 10.048], [2.266, 8.044, 13.202], [0.151, 10.488, 11.214], [3.973, 8.956, 6.047], [8.833, 4.187, 11.864], [6.451, 1.424, 6.966], [7.684, 1.856, 11.24], [4.519, 6.928, 16.325], [10.213, 9.863, 7.525], [10.083, 4.982, 11.234], [0.29, 4.042, 10.119], [1.187, 9.284, 5.447], [5.536, 6.12, 9.492], [6.121, 6.778, 15.954], [9.506, 5.06, 7.779], [9.438, 6.178, 10.267], [3.619, 7.516, 12.484], [5.422, 9.258, 8.365], [1.712, 4.614, 7.504], [3.032, 2.526, 6.772], [6.487, 8.022, 6.316], [5.645, 2.652, 6.254], [3.848, 6.18, 9.857], [9.346, 2.083, 6.228], [3.34, 6.514, 8.345], [2.411, 8.58, 6.319], [6.914, 4.845, 7.513], [6.657, 10.452, 12.72], [8.411, 7.38, 8.052], [0.532, 9.458, 10.006], [9.177, 10.114, 11.85], [1.013, 2.622, 10.345], [0.404, 7.352, 8.448], [8.251, 6.157, 5.729], [1.647, 2.975, 7.527], [6.047, 0.08, 6.163], [1.648, 7.776, 14.703], [5.942, 1.275, 8.499], [7.425, 3.452, 11.51], [10.173, 9.781, 5.904], [5.808, 10.458, 9.426], [8.738, 3.546, 5.744], [4.824, 0.013, 10.697], [0.667, 8.96, 8.469], [8.819, 5.186, 15.101], [1.233, 0.13, 12.382], [3.879, 6.052, 13.129], [6.927, 7.814, 15.051], [2.04, 4.369, 21.15], [9.037, 4.362, 21.156], [0.288, 0.227, 20.858], [0.293, 6.952, 22.251], [3.825, 5.267, 15.12], [3.129, 3.491, 14.003], [7.291, 5.478, 20.871], [8.809, 5.262, 17.154], [7.291, 0.229, 20.865], [5.542, 5.808, 22.682], [0.272, 2.949, 20.667], [3.789, 1.699, 22.251], [7.528, 3.7, 16.864], [2.038, 0.559, 22.668], [4.172, 0.753, 13.079], [5.537, 2.997, 22.636], [2.208, 1.139, 15.171], [2.048, 8.252, 22.614], [3.807, 8.201, 20.663], [0.284, 1.7, 22.25], [0.024, 7.638, 14.582], [3.798, 6.954, 22.25], [3.538, 1.239, 17.472], [9.044, 8.249, 22.628], [5.898, 5.33, 15.115], [2.044, 5.812, 22.674], [2.032, 2.999, 22.617], [5.543, 9.614, 21.146], [0.518, 7.996, 18.581], [9.04, 0.554, 22.676], [3.793, 0.229, 20.856], [5.548, 8.25, 22.626], [7.231, 2.732, 18.579], [6.932, 0.645, 15.023], [5.543, 4.363, 21.159], [0.51, 1.334, 17.418], [3.958, 3.085, 18.554], [8.909, 9.405, 18.99], [7.231, 3.722, 14.698], [5.535, 0.554, 22.674], [0.194, 9.308, 17.07], [7.188, 0.921, 17.232], [7.287, 1.7, 22.258], [2.02, 6.811, 18.381], [9.039, 9.613, 21.149], [9.407, 6.909, 18.17], [9.046, 5.807, 22.68], [3.797, 2.95, 20.67], [5.499, 1.699, 18.95], [3.795, 5.476, 20.866], [5.328, 0.136, 17.679], [5.78, 2.358, 15.259], [2.3, 8.839, 15.71], [5.563, 4.187, 19.032], [9.031, 2.997, 22.634], [7.285, 2.947, 20.673], [2.041, 9.618, 21.143], [8.999, 1.742, 18.808], [0.29, 5.475, 20.865], [2.394, 1.508, 13.256], [2.052, 3.779, 19.017], [9.212, 0.182, 17.49], [8.923, 4.216, 19.032], [8.212, 2.043, 14.395], [5.486, 9.009, 18.789], [1.926, 10.445, 16.851], [3.626, 3.972, 16.715], [0.287, 8.2, 20.665], [7.296, 6.954, 22.258], [0.153, 3.016, 18.526], [7.297, 8.198, 20.668], [5.26, 10.262, 15.782], [1.865, 5.184, 17.512], [0.151, 4.376, 17.085], [6.645, 7.683, 9.173], [3.848, 2.266, 15.598], [6.511, 3.748, 12.768], [8.772, 8.266, 15.035], [3.668, 7.877, 18.626], [0.064, 5.631, 14.323], [7.028, 6.541, 17.31], [1.965, 6.179, 15.131], [2.186, 9.482, 18.812], [2.665, 4.55, 12.277], [7.557, 7.846, 18.725], [8.552, 10.062, 15.648]]}, "structure_after_r2SCAN": {"cell_angstrom": [10.5, 10.5, 28.0], "elements": "O O O O O O Si Si Si O O O Si O Si Si Si Si O O O O O Si O O O Si O O Si O O O Si O O O Si O O Si O O O O O Si Si O Si O O O O O Si O O Si O Si O Si Si Si O O Si O O O O Hf Hf O Hf Hf O O Hf O O O Hf O O O O O O O Hf O Hf O O O O O Hf Hf O O O Hf Hf Hf O Hf O Hf O O O Hf O Hf O O O O O Hf O O O O O Hf O O Hf O Hf O O O Hf O O Hf Hf O O Li O Li Mg O Mg Mg Mg O O O Mg Mg O", "tags": "110011000000110100011000011101011011011011000001000010111000010101010111122221121222212121222121212221222112111121121212212111122212111111112212111111111111111", "positions_angstrom": [[0.541, 5.286, 12.363], [3.278, 4.891, 10.481], [2.245, 6.961, 6.104], [9.739, 0.756, 5.318], [10.329, 1.418, 10.466], [7.192, 9.979, 10.113], [4.377, 3.445, 6.886], [8.325, 4.834, 6.666], [2.793, 5.748, 7.033], [3.972, 4.904, 6.254], [1.731, 2.239, 8.956], [9.006, 8.667, 5.646], [4.948, 10.208, 12.274], [4.615, 8.716, 12.717], [6.05, 4.673, 8.894], [7.707, 0.267, 11.484], [5.438, 9.182, 6.722], [8.047, 7.608, 6.443], [8.058, 1.578, 7.089], [1.804, 2.777, 11.605], [3.608, 7.493, 10.77], [2.16, 9.079, 7.855], [0.265, 2.458, 6.894], [9.608, 6.411, 8.677], [4.755, 3.789, 8.446], [6.959, 3.954, 9.98], [2.074, 7.995, 12.966], [0.09, 10.481, 11.177], [3.973, 8.956, 6.047], [8.775, 4.137, 11.85], [6.451, 1.424, 6.966], [7.603, 1.824, 11.198], [4.385, 6.917, 16.322], [10.213, 9.863, 7.525], [10.001, 4.946, 11.192], [0.16, 4.013, 10.036], [1.187, 9.284, 5.447], [5.545, 6.114, 9.497], [5.978, 6.745, 15.906], [9.506, 5.06, 7.779], [9.387, 6.18, 10.258], [3.52, 7.546, 12.405], [5.422, 9.258, 8.365], [1.712, 4.614, 7.504], [3.032, 2.526, 6.772], [6.487, 8.022, 6.316], [5.645, 2.652, 6.254], [3.859, 6.185, 9.844], [9.346, 2.083, 6.228], [3.34, 6.514, 8.345], [2.411, 8.58, 6.319], [6.914, 4.845, 7.513], [6.578, 10.417, 12.668], [8.411, 7.38, 8.052], [0.499, 9.43, 10.002], [9.125, 10.106, 11.835], [0.907, 2.61, 10.288], [0.404, 7.352, 8.448], [8.251, 6.157, 5.729], [1.647, 2.975, 7.527], [6.047, 0.08, 6.163], [1.484, 7.772, 14.488], [5.942, 1.275, 8.499], [7.365, 3.421, 11.464], [10.173, 9.781, 5.904], [5.787, 10.457, 9.418], [8.738, 3.546, 5.744], [4.774, 0.004, 10.658], [0.667, 8.96, 8.469], [8.665, 5.197, 14.943], [1.192, 0.147, 12.311], [3.801, 6.1, 13.061], [6.795, 7.799, 15.036], [1.934, 4.282, 20.937], [8.931, 4.276, 20.944], [0.182, 0.141, 20.646], [0.187, 6.866, 22.039], [3.677, 5.28, 15.035], [3.025, 3.526, 13.903], [7.185, 5.391, 20.659], [8.696, 5.217, 16.999], [7.185, 0.142, 20.653], [5.436, 5.722, 22.47], [0.166, 2.862, 20.455], [3.683, 1.613, 22.038], [7.42, 3.654, 16.684], [1.932, 0.473, 22.456], [4.124, 0.863, 12.979], [5.43, 2.91, 22.423], [2.094, 1.168, 15.041], [1.942, 8.166, 22.402], [3.701, 8.115, 20.45], [0.178, 1.614, 22.038], [-0.131, 7.608, 14.38], [3.692, 6.868, 22.038], [3.426, 1.192, 17.296], [8.937, 8.163, 22.416], [5.734, 5.34, 15.015], [1.938, 5.726, 22.462], [1.925, 2.912, 22.405], [5.437, 9.528, 20.934], [0.428, 7.941, 18.373], [8.933, 0.468, 22.463], [3.686, 0.142, 20.644], [5.442, 8.164, 22.413], [7.116, 2.657, 18.383], [6.838, 0.674, 14.9], [5.436, 4.277, 20.946], [0.405, 1.281, 17.214], [3.844, 3.007, 18.379], [8.804, 9.349, 18.779], [7.091, 3.744, 14.566], [5.428, 0.467, 22.461], [0.092, 9.258, 16.863], [7.08, 0.856, 17.052], [7.181, 1.614, 22.046], [1.899, 6.737, 18.159], [8.932, 9.527, 20.936], [9.309, 6.884, 17.933], [8.94, 5.72, 22.467], [3.691, 2.863, 20.457], [5.396, 1.621, 18.756], [3.689, 5.39, 20.654], [5.212, 0.073, 17.485], [5.665, 2.377, 15.148], [2.176, 8.855, 15.441], [5.454, 4.104, 18.819], [8.924, 2.911, 22.421], [7.179, 2.861, 20.46], [1.935, 9.532, 20.93], [8.898, 1.686, 18.599], [0.183, 5.388, 20.653], [2.318, 1.561, 13.165], [1.929, 3.709, 18.815], [9.12, 0.13, 17.294], [8.828, 4.158, 18.827], [8.068, 2.076, 14.177], [5.398, 8.95, 18.58], [1.816, 10.402, 16.667], [3.48, 3.961, 16.575], [0.181, 8.113, 20.453], [7.189, 6.868, 22.045], [0.044, 2.957, 18.311], [7.191, 8.112, 20.455], [5.152, 10.254, 15.573], [1.753, 5.078, 17.363], [0.037, 4.313, 16.85], [6.674, 7.704, 9.261], [3.746, 2.271, 15.469], [6.364, 3.78, 12.628], [8.635, 8.245, 14.876], [3.6, 7.75, 18.36], [-0.046, 5.578, 14.25], [6.882, 6.425, 17.235], [1.833, 6.201, 14.973], [2.102, 9.411, 18.579], [2.565, 4.587, 12.213], [7.452, 7.81, 18.53], [8.478, 10.072, 15.42]]}, "run_times": ["melt and quench of 2 cells with the learned potential PET-MAD, 64 runs (159 atoms): 2,486 to 4,878 s each on 4 vCPUs (AMD EPYC, Intel Xeon).", "r²SCAN relaxation, 127 runs (159 atoms): 87 to 1,360 s each on 16 vCPUs (AMD EPYC, Intel Xeon).", "HSE06 single point, 4 runs (159 atoms): 569 to 758 s each on 16 vCPUs (Intel Xeon)."]}